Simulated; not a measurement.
{"formula": "LiFeSi2O6", "space_group": "C2/c", "property": "magnetic ordering temperature, exchange couplings and magnons", "method": {"name": "r²SCAN+U (U = 2.5 eV on Fe) fit to collinear orders' energies, with a classical Monte Carlo", "program": "The DFT code and UppASD 6.0.2", "known_error": "On oxides and fluorides with a U it was mostly too low, and came within a quarter of the measured ordering temperature for 7 of 9 in our first test but only 1 of 11 in a second, where it gave 0.1 to 2 times the measured one, and it was far too high for a ferromagnetic iodide."}, "notes": ["The couplings are from the energies of collinear orders, with the relaxed crystal held. 16 runs were made, in cells of up to 40 atoms. The k-meshes have 24 to 48 points.", "The magnons are from linear spin-wave theory without anisotropy.", "The Curie–Weiss temperature is much rougher than an ordering temperature, and can have the wrong sign where couplings compete.", "A coupling's neighbours are the number of such pairs that an atom of its first site has, on average.", "With the same couplings, quantum spins S would have mean-field and Curie–Weiss temperatures (S + 1)/S times as large as these classical ones.", "With a U the couplings and magnons may still be too strong. Classical spins order too low, which can hide that in the temperature.", "The remaining notes are on the crystal's structure and ground state.", "In our tests on oxides, the gap in r²SCAN with a U missed measured ones by 0.5 eV on average, and was about as often too wide as too narrow.", "r²SCAN+U can choose the wrong magnetic order, or give one to a crystal that really has none."], "structure": {"cell": {"a": 9.673, "b": 8.712, "c": 5.302, "beta": 110.26}, "sites": [["Li", "4e", 0, 0.2488, 0.25], ["Fe", "4e", 0, 0.6025, 0.25], ["Si", "8f", 0.2025, 0.0894, 0.7336], ["O", "8f", 0.1169, 0.4145, 0.1498], ["O", "8f", 0.1316, 0.2575, 0.666], ["O", "8f", 0.1441, -0.0044, 0.4506]], "relaxed_in": "r²SCAN+U (U = 2.5 eV on Fe)", "starting_structure": "a measured one from the Crystallography Open Database"}, "values": {"neel_temperature_K": 18, "mean_field_temperature_K": 26, "curie_weiss_temperature_K": -27, "model_keeps_the_order": true, "magnon_bandwidth_meV": 3.0, "fastest_magnon_speed_km_per_s": 1.9, "slowest_magnon_speed_km_per_s": 0.51, "mean_spins_with_what_they_induce_μB": {"Fe": 5.0}, "chief_couplings": [{"pair": "Fe–Fe", "distance_Å": 3.2, "neighbours": 2, "spins": "parallel", "J_meV": 0.14}, {"pair": "Fe–Fe", "distance_Å": 5.3, "neighbours": 2, "spins": "opposed", "J_meV": -1.45}, {"pair": "Fe–Fe", "distance_Å": 5.3, "neighbours": 2, "spins": "parallel", "J_meV": -0.12}, {"pair": "Fe–Fe", "distance_Å": 6.51, "neighbours": 4, "spins": "opposed", "J_meV": -0.9}, {"pair": "Fe–Fe", "distance_Å": 6.77, "neighbours": 2, "spins": "opposed", "J_meV": -0.15}, {"pair": "Fe–Fe", "distance_Å": 7.26, "neighbours": 4, "spins": "opposed", "J_meV": -0.01}, {"pair": "Fe–Fe", "distance_Å": 7.41, "neighbours": 2, "spins": "parallel", "J_meV": -0.08}]}, "measured": ["Measured on LiFeSi2O6 (P21/c): Néel temperature 18.5 K (by muon-spin relaxation, on small single crystals)."], "ground_state": {"method": "r²SCAN+U", "program": "dft", "energy_above_hull_meV_per_atom": 0, "magnetic_order": "antiferromagnetic"}, "notes_on_the_results": {"notes": ["They are fitted to E = −Σ J e·e over pairs of unit vectors, so a positive J favours parallel spins. There are 7 couplings, out to 7.4 Å, which take in those of longer bonds. The fit misses the energies by 0.00 meV per spin, where those energies span 6.9 meV per spin.", "All of one atom's couplings add up to: Fe +6.74 meV. In such a sum each counts as positive where it favours this order. In the model, parallel spins lie 6.9 meV per spin above this order, with the structure held.", "In the model this order is stable against every small turn, so no spiral, canting or other order lies lower."]}, "run_times": {"this_property": ["r²SCAN+U single point, 14 runs (40 atoms, spin-polarised): from 12 s to 22 s (both of those: 30 k-points) on 16 vCPUs (AMD EPYC), summing to 3.9 min.", "r²SCAN+U single point, 2 runs (20 atoms, 48 k-points, spin-polarised): 17 to 28 s each on 4 vCPUs (AMD EPYC).", "UppASD, classical Heisenberg Monte Carlo temperature scan with the model's ground state and spin waves (4 spins and 36 couplings per cell, supercells of some thousands of spins): 23 s on 16 vCPUs (AMD EPYC).", "Together these used 71 vCPU-minutes."]}}